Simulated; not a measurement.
{"formula": "Mg4ZnIn5", "space_group": "P-1", "property": "optical response and colour of a metal", "method": {"name": "r²SCAN", "program": "dft", "known_error": "In our tests on 21 metals, its reflectance near 633 nm missed the measured one by 4 percentage points in the median, but by 19 to 28 in copper, TiN and AuAl₂, and in an earlier test by 38 in VN."}, "notes": ["The spectrum is that of independent particles, without local fields or spin–orbit coupling. The free electrons' damping isn't calculated, but taken as 0.1 eV. The transitions between bands are smeared by 0.1 eV, and their lifetimes, which would smooth peaks and dips, are left out.", "A reflectance is a flat surface's at normal incidence, and the colour is that of its mirror reflection in daylight. They and ε are means over polarisations. The film is free-standing and has that mean ε, and the sunlight is AM1.5G. The sphere is far smaller than the wavelength, and a value for a range is a mean over photon energy.", "The lowest plasmon is taken as the first energy at which ε₁ rises through zero with an ε₂ under 2, or under 5 if that zero is sharp. The strongest peak of energy loss can lie far higher. Over 8 eV ε₁ often grazes zero, so the plasmon can be many eV wide, and another zero could have counted. Its energy hasn't been tested against measurement."], "structure": {"cell": {"a": 5.492, "b": 6.234, "c": 7.094, "alpha": 76.66, "beta": 75.18, "gamma": 74.18}, "sites": [["Mg", "2i", 0.2011, 0.2996, 0.6062], ["Mg", "2i", 0.3964, 0.1075, 0.1909], ["Zn", "1a", 0, 0, 0], ["In", "1c", 0, 0.5, 0], ["In", "2i", 0.2029, 0.8121, 0.608], ["In", "2i", 0.3836, 0.615, 0.2056]], "relaxed_in": "r²SCAN", "starting_structure": "a calculated one from the Alexandria database"}, "values": {"unscreened_plasma_energy_of_free_electrons_eV": 7.77, "least_unscreened_plasma_energy_over_polarisations_eV": 7.27, "polarisation_of_plasmon_and_onset": "in the direction in which the crystal conducts best", "lowest_plasmon_eV": 11.48, "interband_onset_eV": null, "reflectance_percent": {"450 nm": 88, "550 nm": 87, "633 nm": 86, "650 nm": 86}, "permittivity_at_633_nm": {"ε1": -37, "ε2": 22}, "interband_ε2": {"0.5 eV": 154, "0.75 eV": 78, "1 eV": 54, "1.25 eV": 50, "1.5 eV": 40, "2 eV": 20, "3 eV": 5.5, "5 eV": 1.1}, "plasmonic_quality_−ε1/ε2_at_633_nm": 1.7, "colour_CIELAB": {"L*": 95, "a*": 0, "b*": -1, "C*": 1}, "sunlight_absorbed_by_an_opaque_piece_percent": 13, "daylight_through_a_10_nm_film_percent": 13, "width_of_hyperbolic_range_eV": 0.0, "absorption_of_a_small_sphere_in_water_um2_per_um3": {"400 to 700 nm": 4.6, "700 to 1350 nm": 1.5}, "mean_interband_ε2_from_800_to_2500_nm": 66}, "ground_state": {"method": "r²SCAN", "program": "dft", "energy_above_hull_meV_per_atom": 50, "magnetic_order": "none"}, "notes_on_the_results": {"notes": ["The free electrons' plasma energy is 7.77 eV (8.1 at 27° from c, 7.9 at 29° from b and 7.3 at 24° from a). The plasmon is given for light polarised in the direction in which the crystal conducts best. With the transitions between bands, the lowest plasmon lies at 11.48 eV, where that polarisation's ε₁ rises through zero and ε₂, with the free electrons' part, is 0.12.", "For light polarised in the direction in which the crystal conducts best, the ε₂ of the transitions between bands is already over 1 at 0.3 eV, the lowest energy that is looked at, so no onset is given. A clear window, in which it stays under 1 just above the plasmon, is looked for only where the plasmon lies under 5 eV.", "At 633 nm, depending on the polarisation, the reflectance runs from 80 to 89%, a contrast of 9 points.", "The absorption of a small sphere of it in water has no strong, clear peak between 0.5 and 5 eV, but rises to 91 μm² per μm³ by 5 eV. The sphere's plasmon needs ε₁ near −3.5 and a small ε₂."]}, "run_times": {"this_property": ["r²SCAN single point with independent-particle optics (10 atoms, 288 k-points, 124 bands, k·p interpolation between the k-points): 81 s on 16 vCPUs (AMD EPYC)."]}}